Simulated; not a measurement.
{"material": "amorphous Hf₀.₇Si₀.₃O₂ on monolayer MoTe₂", "family": "amorphous insulators on monolayer channels", "design": {"channel": "MoTe2", "host": "Hf", "guest": "Si", "share": 0.3, "nitrogen": 0}, "what": "one periodic stack of amorphous Hf₀.₇Si₀.₃O₂ and monolayer MoTe₂, with two interfaces", "formula": "Hf33Mo12H8O98Si14Te24", "method": "A stack is periodic, with one perfect trigonal prismatic sheet of 12 formula units between the two faces of a film of the insulator. The film was melted and quenched alone by the learned potential PET-MAD, with every mass set to 25 u, and four hydrogens on each face, which extra anions balance (two H₂O in an oxide). Restraints kept it within 21 Å, the anions apart, and each hydrogen on an anion near its face. That potential, with D3's dispersion, laid the sheet on the film and set the stack's height. Then r²SCAN+rVV10 relaxed its atoms for up to about eight steps at Γ, and r²SCAN at one other k-point lined up the sheet and the film's middle by the potentials at their atoms. The insulator's edges are medians over 6 cells of the glass alone, which PET-MAD quenched and r²SCAN relaxed. They are from PBE0 with 1/ε∞ of exact exchange, in one snapshot of PET-MAD's zero-point and 300 K vibrations. The sheet is cut from the 2H crystal, as r²SCAN+rVV10 relaxes that. Its edges are the free sheet's in HSE06, each moved as spin–orbit coupling moves r²SCAN's. The code is our DFT code, but for the crystal, the spin–orbit shifts and the glass's ε∞, which are VASP's.", "check_against_measurements": {"summary": "This method failed its check, against 20 barriers for holes by photoemission on MoS₂ and WS₂ of one or more layers. A change of insulator was 1.31 eV off (root mean square), where 0.5 was allowed and predicting no change gives 1.28. The values were 1.0 eV off, and the worst, one each of TiO₂ and ZnO, 2.5 eV. Three changes of channel on silica were 0.95 eV off, against 0.57. Six conduction edges by internal photoemission were from 0.4 eV too low to 1.4 eV too high. These figures are from before hydrogen was tethered to the anions in the melt. The channel's gap, which the barrier for electrons subtracts, is unchecked, as are the density, the permittivity and the bonds.", "properties": {}}, "caveats": ["The barriers rest on the dipoles of the film's faces, which the potential and the assumed amount of hydrogen set, and the standard errors leave that out. The potential feels no long-range field, and nothing keeps a film unpolarised. So a stack's barriers are for the film's middle, between faces whose own can differ by 2 eV. An insulator that is grown on a sheet may meet it quite differently, and its screening of the sheet's gap isn't included.", "A stack has a gap if r²SCAN gives it over 0.3 eV at its one k-point. The others are averaged in, and the mean is unsound if they are the majority.", "By our own rule, a cell is partly crystallised if its cations' strongest Bragg peak is over half a perfect crystal's. Glassy ones have 0.15 to 0.4 of it, and some lie between.", "The hybrid's gaps of these glasses can miss those of real films by about 2 eV either way. Silica's is 9.9 eV against a measured 8.9 (Afanas'ev and Stesmans, 2000).", "The quick quench leaves defects in some films, such as molecules of water, or silicon with under four anions."], "this_stack": {"electron_barrier_ev": 1.858, "hole_barrier_ev": 3.671, "r2scan_gap_at_one_k_point_ev": 1.514}, "mean_of_all_stacks": {"electron_barrier_ev": 1.743, "hole_barrier_ev": 3.784, "percent_with_a_gap": 100.0}, "partly_crystallised": false, "strongest_bragg_peak_of_the_cations": 0.184, "closest_pair_across_without_hydrogen": {"atoms": "Te–O", "angstrom": 2.96}, "hydrogens_on_no_anion": 0, "oxygens_with_two_or_more_hydrogens": 0, "silicons_with_under_four_anions": 0, "quench_ps": 13.8, "structure_from_learned_potential": {"lattice_angstrom": [[12.271, 0.0, 0.0], [-6.135, 10.627, 0.0], [0.0, 0.0, 25.162]], "sites_fractional": [["Mo", 0.1793, 0.6881, 0.0611], ["Te", 0.8467, 0.3547, 0.9898], ["Te", 0.8444, 0.3564, 0.1334], ["Mo", 0.346, 0.022, 0.0614], ["Te", 0.0128, 0.6877, 0.9892], ["Te", 0.012, 0.6877, 0.1318], ["Mo", 0.1785, 0.1876, 0.0626], ["Te", 0.8476, 0.8588, 0.9914], ["Te", 0.8488, 0.8537, 0.1314], ["Mo", 0.346, 0.522, 0.062], ["Te", 0.0109, 0.1886, 0.9926], ["Te", 0.0122, 0.1888, 0.1343], ["Mo", 0.5129, 0.8556, 0.0618], ["Te", 0.1783, 0.52, 0.9905], ["Te", 0.1794, 0.5228, 0.1336], ["Mo", 0.5128, 0.3563, 0.0613], ["Te", 0.1802, 0.0232, 0.9898], ["Te", 0.1792, 0.0203, 0.1332], ["Mo", 0.6793, 0.6885, 0.0609], ["Te", 0.3436, 0.354, 0.9907], ["Te", 0.3463, 0.3554, 0.133], ["Mo", 0.8452, 0.0226, 0.0633], ["Te", 0.5121, 0.6887, 0.99], ["Te", 0.5139, 0.6891, 0.133], ["Mo", 0.6798, 0.1894, 0.0615], ["Te", 0.3462, 0.855, 0.99], ["Te", 0.3452, 0.8547, 0.1327], ["Mo", 0.845, 0.5215, 0.0606], ["Te", 0.5125, 0.1892, 0.9897], ["Te", 0.5128, 0.1892, 0.1323], ["Mo", 0.0151, 0.8556, 0.0606], ["Te", 0.6782, 0.5224, 0.9888], ["Te", 0.68, 0.5225, 0.1325], ["Mo", 0.0113, 0.3557, 0.0629], ["Te", 0.6799, 0.0217, 0.9904], ["Te", 0.6783, 0.0225, 0.1337], ["O", 0.6725, 0.2659, 0.609], ["Si", 0.5294, 0.2478, 0.6077], ["O", 0.7609, 0.2677, 0.5065], ["O", 0.7247, 0.7221, 0.482], ["Hf", 0.9324, 0.5154, 0.3294], ["O", 0.1819, 0.8881, 0.3172], ["O", 0.7275, 0.9163, 0.5025], ["O", 0.7961, 0.1282, 0.5684], ["Hf", 0.1986, 0.4851, 0.6028], ["O", 0.6422, 0.458, 0.8435], ["O", 0.4738, 0.5365, 0.501], ["O", 0.336, 0.4392, 0.6225], ["O", 0.8404, 0.0888, 0.3337], ["O", 0.7226, 0.0967, 0.6751], ["O", 0.0521, 0.8514, 0.817], ["O", 0.8056, 0.7793, 0.6499], ["Hf", 0.6259, 0.0295, 0.6082], ["Hf", 0.4577, 0.7488, 0.6415], ["O", 0.5031, 0.4806, 0.7704], ["Si", 0.9952, 0.0803, 0.7282], ["O", 0.9507, 0.1777, 0.7515], ["Si", 0.8092, 0.8715, 0.4591], ["O", 0.1436, 0.079, 0.412], ["O", 0.0208, 0.3757, 0.6181], ["Si", 0.9413, 0.511, 0.7385], ["Hf", 0.1818, 0.4807, 0.378], ["O", 0.5917, 0.4518, 0.4301], ["O", 0.4453, 0.7831, 0.7297], ["O", 0.2296, 0.1896, 0.5529], ["O", 0.9174, 0.4978, 0.5457], ["O", 0.0875, 0.8699, 0.6576], ["O", 0.3228, 0.2728, 0.7118], ["Si", 0.5593, 0.052, 0.8051], ["O", 0.9024, 0.0087, 0.8423], ["O", 0.993, 0.9545, 0.5575], ["Hf", 0.7649, 0.1924, 0.36], ["O", 0.5473, 0.6599, 0.6729], ["O", 0.0672, 0.7443, 0.5231], ["Hf", 0.9693, 0.9239, 0.6326], ["Si", 0.1212, 0.3585, 0.4926], ["O", 0.7362, 0.311, 0.4108], ["O", 0.909, 0.8163, 0.4315], ["O", 0.5624, 0.0363, 0.5315], ["Hf", 0.2521, 0.6286, 0.7348], ["Hf", 0.4357, 0.4462, 0.689], ["O", 0.4885, 0.3546, 0.6199], ["Hf", 0.8554, 0.3159, 0.5785], ["O", 0.1951, 0.373, 0.8239], ["Hf", 0.6021, 0.3363, 0.3746], ["O", 0.9055, 0.9342, 0.7412], ["Hf", 0.7815, 0.903, 0.3188], ["O", 0.5242, 0.9106, 0.8237], ["Hf", 0.3755, 0.3568, 0.5532], ["Hf", 0.3653, 0.5024, 0.8109], ["O", 0.3198, 0.508, 0.7293], ["O", 0.2625, 0.0398, 0.737], ["O", 0.8699, 0.3817, 0.7032], ["O", 0.2212, 0.9809, 0.5066], ["O", 0.0224, 0.0906, 0.6658], ["O", 0.3234, 0.8567, 0.504], ["Si", 0.2661, 0.1661, 0.7565], ["O", 0.454, 0.1054, 0.4337], ["O", 0.5663, 0.7205, 0.8069], ["O", 0.9419, 0.5735, 0.2563], ["O", 0.3326, 0.6669, 0.3909], ["Hf", 0.6346, 0.6221, 0.8489], ["O", 0.1991, 0.4897, 0.4583], ["O", 0.5231, 0.1263, 0.8481], ["Hf", 0.2808, 0.2611, 0.397], ["O", 0.9637, 0.6401, 0.7083], ["O", 0.9733, 0.9891, 0.3421], ["Si", 0.6692, 0.6567, 0.6459], ["O", 0.8608, 0.1785, 0.4274], ["O", 0.9311, 0.2557, 0.8668], ["O", 0.736, 0.8728, 0.4032], ["O", 0.0759, 0.5303, 0.7557], ["O", 0.1393, 0.5879, 0.3277], ["O", 0.132, 0.2912, 0.3621], ["Si", 0.1811, 0.8291, 0.4811], ["O", 0.3939, 0.9046, 0.3689], ["O", 0.8177, 0.7456, 0.3376], ["O", 0.443, 0.1204, 0.6419], ["Hf", 0.6925, 0.4982, 0.7571], ["O", 0.3749, 0.3241, 0.4664], ["O", 0.6172, 0.8625, 0.5981], ["O", 0.5683, 0.6237, 0.4032], ["O", 0.3515, 0.4523, 0.3974], ["O", 0.1714, 0.8775, 0.421], ["Hf", 0.2106, 0.7581, 0.3689], ["Hf", 0.8835, 0.4163, 0.4615], ["O", 0.0659, 0.6619, 0.6196], ["O", 0.1323, 0.1647, 0.8912], ["Si", 0.4735, 0.4864, 0.4397], ["O", 0.9996, 0.4385, 0.3985], ["O", 0.2698, 0.6279, 0.6552], ["O", 0.6526, 0.5349, 0.6813], ["O", 0.4744, 0.2216, 0.5457], ["Hf", 0.111, 0.0662, 0.5026], ["O", 0.7808, 0.8793, 0.2416], ["O", 0.1739, 0.6963, 0.4474], ["Si", 0.0823, 0.7403, 0.6731], ["O", 0.3364, 0.2184, 0.8134], ["Hf", 0.3622, 0.981, 0.6947], ["O", 0.577, 0.1493, 0.3449], ["O", 0.1118, 0.237, 0.4632], ["O", 0.1656, 0.5969, 0.5475], ["Hf", 0.9853, 0.1265, 0.3935], ["Hf", 0.4167, 0.058, 0.5082], ["O", 0.6165, 0.0268, 0.4172], ["O", 0.4945, 0.7672, 0.4711], ["O", 0.3371, 0.662, 0.8106], ["O", 0.5854, 0.3067, 0.7566], ["O", 0.4588, 0.5247, 0.8774], ["O", 0.7846, 0.7649, 0.8779], ["O", 0.6306, 0.6298, 0.5844], ["O", 0.4197, 0.2703, 0.3558], ["O", 0.4853, 0.0316, 0.7494], ["O", 0.0106, 0.6977, 0.3605], ["Hf", 0.0373, 0.8776, 0.3721], ["Si", 0.4806, 0.7798, 0.7928], ["Hf", 0.7326, 0.0877, 0.4884], ["Hf", 0.592, 0.7303, 0.5317], ["O", 0.7089, 0.14, 0.7942], ["O", 0.745, 0.4981, 0.3474], ["Hf", 0.5311, 0.7618, 0.3909], ["O", 0.4498, 0.9101, 0.6411], ["O", 0.8415, 0.3316, 0.3109], ["O", 0.9355, 0.0164, 0.4627], ["O", 0.1186, 0.1318, 0.7688], ["O", 0.221, 0.3932, 0.5403], ["O", 0.7568, 0.6753, 0.7825], ["O", 0.2158, 0.7847, 0.7051], ["Hf", 0.8918, 0.844, 0.8115], ["Hf", 0.7631, 0.6298, 0.4133], ["O", 0.991, 0.3473, 0.51], ["O", 0.4014, 0.6721, 0.5652], ["Si", 0.0494, 0.6259, 0.5578], ["Hf", 0.0473, 0.2089, 0.8358], ["O", 0.5944, 0.8265, 0.3202], ["Hf", 0.8113, 0.2102, 0.7307], ["Hf", 0.3113, 0.6789, 0.4887], ["O", 0.8515, 0.5555, 0.4482], ["Si", 0.5006, 0.0381, 0.3899], ["O", 0.8424, 0.4919, 0.7836], ["Hf", 0.5164, 0.2785, 0.826], ["H", 0.8064, 0.6886, 0.3089], ["H", 0.7001, 0.8367, 0.2244], ["H", 0.0055, 0.6582, 0.2478], ["H", 0.2576, 0.9655, 0.3087], ["H", 0.8427, 0.2207, 0.86], ["H", 0.2214, 0.201, 0.886], ["H", 0.8604, 0.9886, 0.8762], ["H", 0.1261, 0.8984, 0.7954]]}, "structure_after_r2scan": {"lattice_angstrom": [[12.271, 0.0, 0.0], [-6.135, 10.627, 0.0], [0.0, 0.0, 25.162]], "sites_fractional": [["Mo", 0.1825, 0.7306, 0.0514], ["Te", 0.8502, 0.3984, 0.9793], ["Te", 0.8471, 0.3987, 0.1228], ["Mo", 0.3503, 0.0648, 0.0524], ["Te", 0.0164, 0.7324, 0.9795], ["Te", 0.0147, 0.7288, 0.1228], ["Mo", 0.1792, 0.2279, 0.054], ["Te", 0.8528, 0.9045, 0.9815], ["Te", 0.85, 0.8998, 0.1225], ["Mo", 0.3478, 0.5643, 0.0517], ["Te", 0.0155, 0.2332, 0.9824], ["Te", 0.0139, 0.2331, 0.125], ["Mo", 0.5166, 0.8992, 0.0511], ["Te", 0.1821, 0.5643, 0.9797], ["Te", 0.1831, 0.5661, 0.1238], ["Mo", 0.5134, 0.3989, 0.0511], ["Te", 0.1836, 0.0636, 0.9822], ["Te", 0.183, 0.0622, 0.1248], ["Mo", 0.6833, 0.7337, 0.0507], ["Te", 0.3407, 0.3923, 0.9815], ["Te", 0.3483, 0.3982, 0.1237], ["Mo", 0.8478, 0.068, 0.053], ["Te", 0.5147, 0.7312, 0.9795], ["Te", 0.517, 0.7324, 0.1224], ["Mo", 0.682, 0.2324, 0.0506], ["Te", 0.3491, 0.8984, 0.98], ["Te", 0.3497, 0.8972, 0.123], ["Mo", 0.8481, 0.5646, 0.0505], ["Te", 0.5137, 0.2329, 0.9795], ["Te", 0.5168, 0.2338, 0.1227], ["Mo", 0.017, 0.8975, 0.0524], ["Te", 0.6802, 0.5655, 0.9798], ["Te", 0.682, 0.5661, 0.122], ["Mo", 0.016, 0.4006, 0.0525], ["Te", 0.6831, 0.0657, 0.9795], ["Te", 0.6801, 0.0663, 0.1235], ["O", 0.6466, 0.221, 0.6158], ["Si", 0.5124, 0.2181, 0.616], ["O", 0.7661, 0.2577, 0.5173], ["O", 0.7198, 0.7135, 0.4766], ["Hf", 0.9359, 0.513, 0.3321], ["O", 0.1816, 0.8743, 0.3241], ["O", 0.7352, 0.908, 0.5087], ["O", 0.8012, 0.1186, 0.5774], ["Hf", 0.2184, 0.4815, 0.6042], ["O", 0.6547, 0.4432, 0.8417], ["O", 0.4638, 0.5663, 0.4856], ["O", 0.3382, 0.4209, 0.6253], ["O", 0.8547, 0.0966, 0.3369], ["O", 0.7247, 0.0995, 0.6851], ["O", 0.0459, 0.853, 0.8157], ["O", 0.8075, 0.7595, 0.6492], ["Hf", 0.6295, 0.0296, 0.617], ["Hf", 0.4669, 0.745, 0.6462], ["O", 0.5074, 0.4644, 0.7704], ["Si", 0.989, 0.0749, 0.7239], ["O", 0.9454, 0.1736, 0.7467], ["Si", 0.8132, 0.8687, 0.4619], ["O", 0.1458, 0.0671, 0.4161], ["O", 0.0434, 0.365, 0.6192], ["Si", 0.9345, 0.4846, 0.7198], ["Hf", 0.1801, 0.4714, 0.3814], ["O", 0.5922, 0.4811, 0.4245], ["O", 0.4476, 0.766, 0.7326], ["O", 0.1995, 0.1563, 0.5684], ["O", 0.9252, 0.4811, 0.5534], ["O", 0.0881, 0.8562, 0.6589], ["O", 0.3196, 0.256, 0.7131], ["Si", 0.5495, 0.0324, 0.8089], ["O", 0.8872, 0.0039, 0.8339], ["O", 0.9831, 0.9264, 0.5576], ["Hf", 0.7649, 0.1845, 0.3646], ["O", 0.55, 0.6451, 0.6728], ["O", 0.0659, 0.7274, 0.5287], ["Hf", 0.968, 0.9097, 0.6335], ["Si", 0.1265, 0.3468, 0.4965], ["O", 0.7286, 0.2978, 0.4201], ["O", 0.9217, 0.8196, 0.4388], ["O", 0.5672, 0.026, 0.5369], ["Hf", 0.2502, 0.606, 0.7364], ["Hf", 0.4377, 0.4291, 0.6909], ["O", 0.4856, 0.3341, 0.6263], ["Hf", 0.8713, 0.3084, 0.5916], ["O", 0.1952, 0.3667, 0.8226], ["Hf", 0.608, 0.3387, 0.3833], ["O", 0.8991, 0.927, 0.7356], ["Hf", 0.7866, 0.904, 0.3232], ["O", 0.5221, 0.8923, 0.8274], ["Hf", 0.3542, 0.309, 0.5609], ["Hf", 0.3712, 0.4879, 0.8124], ["O", 0.3227, 0.4919, 0.7306], ["O", 0.2501, 0.0211, 0.7439], ["O", 0.8654, 0.3675, 0.6766], ["O", 0.2187, 0.9649, 0.513], ["O", 0.0217, 0.0816, 0.6622], ["O", 0.322, 0.8407, 0.5108], ["Si", 0.2585, 0.1525, 0.7587], ["O", 0.4509, 0.0926, 0.4405], ["O", 0.5599, 0.6955, 0.8099], ["O", 0.9392, 0.5761, 0.262], ["O", 0.3321, 0.6636, 0.3969], ["Hf", 0.6443, 0.606, 0.8523], ["O", 0.1975, 0.4748, 0.4603], ["O", 0.5108, 0.1082, 0.8505], ["Hf", 0.2886, 0.2544, 0.4094], ["O", 0.9524, 0.6231, 0.7063], ["O", 0.9804, 0.9896, 0.3458], ["Si", 0.669, 0.6395, 0.6444], ["O", 0.8597, 0.1761, 0.4331], ["O", 0.923, 0.2649, 0.8487], ["O", 0.7498, 0.8882, 0.4068], ["O", 0.0656, 0.4971, 0.7383], ["O", 0.1381, 0.5831, 0.3327], ["O", 0.1322, 0.2865, 0.3692], ["Si", 0.1808, 0.8138, 0.4874], ["O", 0.403, 0.895, 0.3757], ["O", 0.829, 0.7491, 0.3448], ["O", 0.4131, 0.098, 0.6502], ["Hf", 0.6909, 0.4768, 0.7573], ["O", 0.3561, 0.2774, 0.4812], ["O", 0.6209, 0.859, 0.6031], ["O", 0.5575, 0.66, 0.3873], ["O", 0.3563, 0.4433, 0.3973], ["O", 0.174, 0.8657, 0.4272], ["Hf", 0.2103, 0.7474, 0.3765], ["Hf", 0.8842, 0.3968, 0.4686], ["O", 0.0766, 0.647, 0.6241], ["O", 0.1096, 0.1466, 0.885], ["Si", 0.4926, 0.5386, 0.4253], ["O", 0.9983, 0.4298, 0.4027], ["O", 0.2797, 0.6208, 0.658], ["O", 0.6546, 0.5192, 0.6812], ["O", 0.4531, 0.1906, 0.5547], ["Hf", 0.1079, 0.0486, 0.5069], ["O", 0.7829, 0.8464, 0.2505], ["O", 0.1754, 0.6833, 0.4535], ["Si", 0.0803, 0.7262, 0.6755], ["O", 0.3291, 0.2089, 0.8155], ["Hf", 0.3472, 0.9588, 0.7009], ["O", 0.5762, 0.1464, 0.3502], ["O", 0.117, 0.2255, 0.4675], ["O", 0.1734, 0.5853, 0.549], ["Hf", 0.987, 0.1226, 0.3981], ["Hf", 0.4148, 0.0358, 0.5138], ["O", 0.6173, 0.02, 0.421], ["O", 0.5032, 0.7909, 0.4751], ["O", 0.3338, 0.6442, 0.8123], ["O", 0.5726, 0.2849, 0.7602], ["O", 0.4659, 0.4971, 0.8766], ["O", 0.7858, 0.766, 0.875], ["O", 0.6297, 0.6189, 0.5823], ["O", 0.4258, 0.2615, 0.3672], ["O", 0.4708, 0.0065, 0.7545], ["O", 0.0004, 0.6855, 0.3728], ["Hf", 0.0449, 0.8801, 0.3766], ["Si", 0.4788, 0.7616, 0.7961], ["Hf", 0.739, 0.0826, 0.4975], ["Hf", 0.593, 0.7265, 0.5318], ["O", 0.6978, 0.1233, 0.7973], ["O", 0.7551, 0.4944, 0.3548], ["Hf", 0.5337, 0.8088, 0.3931], ["O", 0.4536, 0.9051, 0.6479], ["O", 0.8365, 0.3274, 0.3179], ["O", 0.9387, 0.015, 0.4683], ["O", 0.1106, 0.125, 0.7663], ["O", 0.2344, 0.3851, 0.5408], ["O", 0.763, 0.6552, 0.7844], ["O", 0.2072, 0.7641, 0.7109], ["Hf", 0.8839, 0.8387, 0.8076], ["Hf", 0.7929, 0.6299, 0.4188], ["O", 0.995, 0.3304, 0.5153], ["O", 0.4081, 0.6626, 0.5685], ["Si", 0.0573, 0.6113, 0.5622], ["Hf", 0.0401, 0.2063, 0.8292], ["O", 0.6139, 0.8796, 0.3248], ["Hf", 0.8082, 0.2186, 0.7392], ["Hf", 0.3219, 0.6648, 0.4899], ["O", 0.8488, 0.537, 0.4601], ["Si", 0.5025, 0.037, 0.3948], ["O", 0.8302, 0.4298, 0.7669], ["Hf", 0.5091, 0.2641, 0.8308], ["H", 0.8201, 0.6997, 0.3133], ["H", 0.717, 0.8005, 0.2253], ["H", 0.985, 0.637, 0.2349], ["H", 0.2526, 0.9459, 0.3081], ["H", 0.8334, 0.2225, 0.8545], ["H", 0.1942, 0.164, 0.8777], ["H", 0.8516, 0.9845, 0.8693], ["H", 0.1231, 0.9, 0.7956]]}, "definitions": "The barrier for holes is the channel's valence edge less the insulator's, and that for electrons is the insulator's conduction edge less the channel's. By our own rule, the glass's valence edge passes over one filled level for every 20 anions, which in oxides usually puts it 0.2 to 0.7 eV under the highest, and with nitrogen can put it further. Its conduction edge passes over up to as many empty levels that are spread over fewer than ten atoms.", "run_times": ["r²SCAN and HSE06 on the channel in our DFT code, 2 runs (3 to 12 atoms): 17 to 235 s each on 16 vCPUs (AMD EPYC, Intel Xeon).", "melt, quench and vibrations of the glass with PET-MAD, 6 runs (102 atoms): 1,969 to 2,621 s each on 4 vCPUs (AMD EPYC).", "r²SCAN relaxation of the glass in our DFT code, 6 runs (102 atoms): 174 to 953 s each on 16 vCPUs (AMD EPYC, Intel Xeon).", "levels of the glass in our DFT code, once with HSE06 and twice with dielectric-dependent PBE0, 6 runs (102 atoms): 341 to 704 s each on 16 vCPUs (AMD EPYC, Intel Xeon).", "melt and quench of the film with PET-MAD, 16 runs (153 atoms): 991 to 2,753 s each on 4 vCPUs (AMD EPYC, Intel Xeon).", "relaxation of the sheet on the film with PET-MAD and D3, 16 runs (189 atoms): 344 to 737 s each on 4 vCPUs (AMD EPYC, Intel Xeon).", "r²SCAN+rVV10 relaxation of the stack in our DFT code, 16 runs (189 atoms): 135 to 258 s each on 16 vCPUs (AMD EPYC, Intel Xeon)."]}